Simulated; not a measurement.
{"formula": "Rb3Na2UF9", "space_group": "P-3m1", "property": "electric field gradients and quadrupole couplings", "method": {"name": "r²SCAN+U (U = 1 eV on uranium)", "program": "dft", "known_error": "In our tests on 74 crystals, none a known magnet or with a U, 83 quadrupole couplings lay typically 10% from the measured ones, but small ones can be far off, and in four salts with nearly degenerate d orbitals Fe's Mössbauer splittings were mostly 1.6 to 3 times too large."}, "notes": ["The gradients are for atoms at rest. Vzz is the tensor's principal value of largest size. A coupling is the size of eQVzz/h, for the isotope's tabulated quadrupole moment Q (Stone, IAEA, INDC(NDS)-0833, 2021). A site's number counts its element's sites in the structure's order.", "Spin–orbit coupling is left out, which can move the gradients at and beside U. In our tests it moved some heavy elements' by next to nothing, and Bi's in Bi₂Se₃ by over half.", "The gradients are those of the magnetic state, whose order, uneven filling of the orbitals or slight distortion can give a site a gradient or an asymmetry that the structure's symmetry forbids. Where it makes a site's atoms differ, the largest is given. An NQR line leaves out the hyperfine field of that order, which would split it.", "The remaining notes are on the crystal's structure and ground state.", "The ground state's moments on uranium are the spins alone, without the orbital moments that spin–orbit coupling brings. The real moments on uranium, and their order, may be quite different, or they may vanish.", "In our tests on UO₂, CeO₂ and CeF₃, the gap in r²SCAN+U was about 1 to 3 eV too narrow (against the measured gaps in Chen and Kaltsoyannis, J. Phys. Chem. C 126, 11426, 2022; Lukens et al., Chemical Science, 2023; and Itoh et al., Journal of Luminescence, 2009).", "With spin–orbit coupling a gap in r²SCAN+U is usually too narrow, so it needn't be nearer the real one than the gap without.", "r²SCAN+U can choose the wrong magnetic order, or give one to a crystal that really has none."], "caution": "The crystal's structure or ground state is in some doubt; see the notes after the results.", "values": {"sites": {"Rb1": {"Vzz_1e21_V_per_m2": 6.1, "asymmetry": 0.0, "isotope": "87Rb", "quadrupole_coupling_size_MHz": 19.7, "highest_NQR_line_MHz": 9.84}, "Rb2": {"Vzz_1e21_V_per_m2": -2.06, "asymmetry": 0.0, "isotope": "87Rb", "quadrupole_coupling_size_MHz": 6.65, "highest_NQR_line_MHz": 3.32}, "Na": {"Vzz_1e21_V_per_m2": -0.076, "asymmetry": 0.0, "Vzz_axis": "along c", "isotope": "23Na", "quadrupole_coupling_size_MHz": 0.192, "highest_NQR_line_MHz": 0.096}, "U": {"Vzz_1e21_V_per_m2": null}, "F1": {"Vzz_1e21_V_per_m2": -1.36, "asymmetry": 0.04}, "F2": {"Vzz_1e21_V_per_m2": 1.72, "asymmetry": 0.04}}}, "structure": {"cell": {"a": 6.202, "c": 8.144}, "sites": [["Rb", "1a", 0, 0, 0], ["Rb", "2d", "1/3", "2/3", 0.2465], ["Na", "2d", "1/3", "2/3", 0.8421], ["U", "1b", 0, 0, 0.5], ["F", "3e", 0.5, 0, 0], ["F", "6i", 0.1604, 0.8396, 0.6644]], "relaxed_in": "r²SCAN+U (U = 1 eV on uranium)", "starting_structure": "a calculated one from the Alexandria database"}, "ground_state": {"method": "r²SCAN+U", "program": "dft", "energy_above_hull_meV_per_atom": 65, "magnetic_order": "ferromagnetic", "kind_of_order_is_decided_in_this_method": false}, "notes_on_the_results": {"notes": ["In 10²¹ V/m², Vzz comes out as −14.8 (asymmetry 0.00) at U. That isn't given as a value, since the f shell may be partly filled, and this calculation can't be relied on for which of its orbitals are filled.", "The remaining notes are on the crystal's structure and ground state.", "The magnetic order is undecided, since the lowest states are too close to rank with confidence.", "The electrons with a U may settle in several states, and this is the lowest that a search found in this cell."]}, "run_times": {"this_property": ["r²SCAN+U single point with electric field gradients (15 atoms, 144 k-points, spin-polarised): 67 s on 4 vCPUs (Intel Xeon)."]}}